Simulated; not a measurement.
{"formula": "RbCdIrCl6", "space_group": "P312", "property": "spin–orbit splittings at the band edges", "method": {"name": "r²SCAN with spin–orbit coupling", "program": "dft", "known_error": "In our tests on 11 semiconductors with no atom heavier than tellurium, r²SCAN's split-off energies were typically 5% under the measured ones (in Carrier and Wei, arXiv:cond-mat/0403409), while its gaps are usually too narrow, and its spin splittings have had only one test against measurement (Sakano et al., arXiv:1205.3005)."}, "notes": ["The bands, and so the gap, were made self-consistent with spin–orbit coupling, with no atom moved.", "Coordinates of k are in the reciprocal axes of the conventional cell.", "The remaining notes are on the crystal's structure and ground state.", "In our tests on compounds of Rh, Ir, Pd, Pt or Au with oxygen or a halogen, the gap in r²SCAN+rVV10 was typically 30 to 50% narrower than HSE06's, which may itself be too wide.", "With spin–orbit coupling a gap in r²SCAN+rVV10 is usually too narrow, so it needn't be nearer the real one than the gap without."], "structure": {"cell": {"a": 6.486, "c": 7.153}, "sites": [["Rb", "1a", 0, 0, 0], ["Cd", "1d", "1/3", "2/3", 0.5], ["Ir", "1f", "2/3", "1/3", 0.5], ["Cl", "6l", 0.3783, 0.0326, 0.6914]], "relaxed_in": "r²SCAN+rVV10", "starting_structure": "a calculated one from the Alexandria database"}, "values": {"r²SCAN_gap_without_the_coupling_eV": 2.63, "r²SCAN_gap_with_the_coupling_eV": 2.45, "valence_top_at": "near k = (0.67, −0.33, 0.25)", "conduction_bottom_at": "near k = (0.67, −0.33, 0.25)", "valence_spin_splitting_meV": 72, "conduction_spin_splitting_meV": 4}, "ground_state": {"method": "r²SCAN+rVV10", "program": "dft", "energy_above_hull_meV_per_atom": 33, "magnetic_order": "none"}, "notes_on_the_results": {"notes": ["Without the coupling, the valence edge at M has three levels within 473 meV. With it, the second pair of levels there lies 480 meV lower than the first, and the third 832 meV lower. The closest fit to one threefold level has a split-off energy of 571 meV, with the reverse of the coupling's sign in p orbitals. That doesn't count as a value, since levels so far apart may be unrelated, and fit by chance.", "Without the coupling, the conduction edge isn't a threefold level that lies clear of the other bands, so it gets no split-off energy.", "Spins at the valence edge: the band's two branches lie 72 meV apart, with their spins along [0 0 1]. The edge is a valley away from the k-points at which time reversal makes them meet, so it has no linear coefficient. Of such points the band comes nearest to the edge at M, 27 meV lower, near which its branches part by 2αk, with α of 0.14 eV Å roughly along [0 1 0], 0.12 along [2 1 0], and next to nothing at right angles to both.", "Spins at the conduction edge: the band's two branches lie 3.9 meV apart. The edge is a valley away from the k-points at which time reversal makes them meet, so it has no linear coefficient. Of such points the band comes nearest to the edge at L, 23 meV higher, near which its branches part by 2αk, with α of 0.09 eV Å roughly along [0 3 −1] and next to nothing across it."]}, "run_times": {"this_property": ["r²SCAN single point, 2 runs (9 atoms): 5 s (4×4×4 k-mesh) and 26 s (192 k-points) on 4 vCPUs.", "r²SCAN single point with band energies, 3 runs (9 atoms, 4×4×4 k-mesh): from 11 s (bands at 55 k-points) to 19 s (bands at 49 k-points) on 4 vCPUs, summing to 43 s.", "r²SCAN+SOC single point with band energies (9 atoms, 4×4×4 k-mesh, with a search for the band edges over many further k-points): 26 s on 16 vCPUs (Intel Xeon).", "Together these used 12 vCPU-minutes."]}}